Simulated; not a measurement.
{"formula": "ZnGeAs2", "space_group": "I-42d", "property": "the elastic constants, and the bulk, shear and Young's moduli", "method": {"name": "small strains, starting from the crystal as relaxed in AM05", "program": "VASP 6.6.1", "run_in": "AM05", "as_run": ["VASP strained the relaxed crystal, in AM05."], "in_general": "The cell is strained slightly along each independent direction, its atoms are relaxed, and the elastic constants are read from the stresses, in the ground state's own method and magnetic order. The moduli are Hill's means for a dense polycrystal at 0 K. They say how a perfect crystal gives at first, and nothing of when it yields or breaks. Our DFT code, VASP or ABINIT gives the forces and stresses, and our own scripts fit the constants to them. Outside our DFT code they also relax the atoms, and they correct VASP's stress for its cutoff."}, "notes": ["VASP strained the relaxed crystal, in AM05."], "values": {"bulk_modulus_in_GPa": 66, "shear_modulus_in_GPa": 41, "Young's_modulus_in_GPa": 101}, "structure": {"cell": {"a": 5.664, "c": 11.196}, "sites": [["Zn", "4a", 0, 0, 0], ["Ge", "4b", 0, 0, 0.5], ["As", "8d", 0.2493, 0.25, 0.125]], "relaxed_in": "AM05", "starting_structure": "a measured one from the Crystallography Open Database"}, "notes_on_the_results": {"notes": ["Elastic constants in GPa (atoms relaxed under strains of about 1%, x along a and y in the plane of a and b): C₁₁ = 104, C₁₂ = 47.1, C₁₃ = 47.7, C₃₃ = 103, C₄₄ = 52.8, C₆₆ = 52.0.", "A polycrystal, by Hill's mean: bulk modulus 66.1 GPa, shear modulus 40.7 GPa, Young's modulus 101 GPa, Poisson's ratio 0.24."]}, "run_times": {"this_calculation": ["The learned potential PET-OMat, finite-difference Hessian to precondition DFT's relaxation, 4 runs (8 atoms): 9 to 14 s each on 4 vCPUs (Intel Xeon), summing to 42 s.", "VASP, AM05 relaxation in a fixed cell for the elastic constants, 4 runs (8 atoms, 12×12×12 k-mesh, 3 steps): 12 to 44 min each on 16 vCPUs (AMD EPYC), summing to 94 min.", "Together these used 25 vCPU-hours."]}}